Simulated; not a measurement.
{"formula": "LiRuIn2", "space_group": "Fm-3m", "property": "surface energy and work function", "of": {"face": "(1 1 0)", "termination": "LiRuIn2, with LiRuIn2 at 2.29 Å beneath it as cut"}, "method": {"name": "r²SCAN on a slab", "program": "dft", "known_error": "In our r²SCAN tests, work functions were 0.2 eV too low on average and up to 0.7 (37 faces of 16 crystals), and five elements' mean surface energies within 21% of measurement; compounds' are untested."}, "notes": ["The surface stress is rough: in our test on one face of a metal, it went from 0.8 to 1.9 N/m with the mesh and the thickness.", "The cut breaks 13.5 In–In (3.23 Å), 13.5 Li–In (2.80 Å), 13.5 Li–Ru (3.23 Å) and 13.5 Ru–In (2.80 Å) bonds per nm², for the two new faces together.", "The slab is bare and stoichiometric. A learned potential (PET-OMat) chose its cut and starting positions, from which r²SCAN relaxed it. A reconstruction may have been missed, and no other thickness was tried."], "values": {"surface_energy_J_per_m2": 1.01, "work_function_eV": 4.24, "tensile_surface_stress_averaged_over_directions_N_per_m": 1.4, "outer_atoms_move_out_from_slab_middle_A": {"Li": 0.14, "Ru": -0.18, "In": 0.08}}, "structure": {"cell": {"a": 6.464}, "sites": [["Li", "4a", 0, 0, 0], ["Ru", "4b", 0.5, 0.5, 0.5], ["In", "8c", 0.25, 0.25, 0.25]], "relaxed_in": "r²SCAN", "starting_structure": "a measured one from the Crystallography Open Database", "slab": {"atoms": 28, "thickness_A": 16.0, "surface_cell": {"a": 4.57, "b": 6.46, "gamma": 90.0}}}, "ground_state": {"method": "r²SCAN", "program": "dft", "energy_above_hull_meV_per_atom": 54, "magnetic_order": "none"}, "run_times": {"this_property": ["The learned potential PET-OMat, first guess at the structure, which DFT may not use (4 atoms): 6 s on 4 vCPUs (AMD EPYC).", "The learned potential PET-OMat, screening and relaxations of candidate slabs, 3 runs (at most 112 atoms): from 28 s (1 face) to 91 s (8 faces) on 16 vCPUs (AMD EPYC), summing to 2.7 min.", "r²SCAN relaxation in a fixed cell, 5 runs (cell with vacuum): from 21 s (28 atoms, 48 k-points, 5 steps) to 42 s (40 atoms, 36 k-points, 4 steps) on 16 vCPUs (AMD EPYC), summing to 2.3 min.", "r²SCAN single point, 5 runs: from 32 s (4 atoms, 2,592 k-points) to 69 s (4 atoms, 3,132 k-points) on 4 vCPUs (AMD EPYC), summing to 4.0 min.", "r²SCAN single point, 5 runs: from 14 s (20 atoms, 144 k-points, cell with vacuum) to 41 s (40 atoms, 81 k-points, cell with vacuum) on 16 vCPUs (AMD EPYC), summing to 2.3 min.", "Together these used 2.2 vCPU-hours.", "These runs were for 5 cuts of its faces together."]}}